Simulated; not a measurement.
{"formula": "Sr12Co10O27", "space_group": "P1", "property": "band gap", "method": {"name": "HSE06, without phonons or spin–orbit coupling", "program": "dft", "known_error": "In our tests on 44 magnetic insulators of 3d metals, HSE06 missed the measured gap, mostly an edge of absorption, by 0.7 eV on average, and was usually too wide."}, "notes": ["Whether the gap is direct is left open, since the calculated cell is nearly 2 copies of a smaller one, whose bands it folds together.", "The remaining notes are on the crystal's structure and ground state.", "r²SCAN+U can choose the wrong magnetic order, or give one to a crystal that really has none."], "structure": {"cell": {"a": 9.384, "b": 9.422, "c": 10.043, "alpha": 90.31, "beta": 117.68, "gamma": 119.58}, "sites": [["Sr", "1a", 0, 0, 0], ["Sr", "1a", 0.0051, 0.4994, 0.499], ["Sr", "1a", 0.187, 0.9157, 0.7448], ["Sr", "1a", 0.1836, 0.4097, 0.2489], ["Sr", "1a", 0.3546, 0.137, 0.5079], ["Sr", "1a", 0.374, 0.649, 0.0143], ["Sr", "1a", 0.4484, 0.5478, 0.7365], ["Sr", "1a", 0.465, 0.055, 0.2408], ["Sr", "1a", 0.627, 0.2708, 0.0093], ["Sr", "1a", 0.6368, 0.7833, 0.4992], ["Sr", "1a", 0.8191, 0.6968, 0.2562], ["Sr", "1a", 0.8214, 0.1841, 0.7461], ["Co", "1a", 0.0343, 0.6674, 0.0599], ["Co", "1a", 0.2176, 0.2524, 0.8336], ["Co", "1a", 0.2221, 0.7573, 0.3379], ["Co", "1a", 0.4066, 0.3446, 0.1238], ["Co", "1a", 0.4142, 0.849, 0.6267], ["Co", "1a", 0.6022, 0.4417, 0.4131], ["Co", "1a", 0.6045, 0.9423, 0.9163], ["Co", "1a", 0.7936, 0.5439, 0.6909], ["Co", "1a", 0.8227, 0.0452, 0.2128], ["Co", "1a", 1.0014, 0.1475, 0.5358], ["O", "1a", 0.1133, 0.3567, 0.6903], ["O", "1a", 0.1258, 0.8725, 0.2023], ["O", "1a", 0.1596, 0.3112, 0.9812], ["O", "1a", 0.1656, 0.8128, 0.4823], ["O", "1a", 0.2848, 0.7085, 0.1919], ["O", "1a", 0.2869, 0.2105, 0.6931], ["O", "1a", 0.3015, 0.1351, 0.9798], ["O", "1a", 0.307, 0.6416, 0.4789], ["O", "1a", 0.3432, 0.7419, 0.7685], ["O", "1a", 0.3442, 0.2417, 0.272], ["O", "1a", 0.4778, 0.4522, 0.9816], ["O", "1a", 0.4798, 0.9542, 0.4807], ["O", "1a", 0.5118, 0.5509, 0.2694], ["O", "1a", 0.521, 0.0605, 0.7715], ["O", "1a", 0.5343, 0.9839, 0.0565], ["O", "1a", 0.5391, 0.4902, 0.5593], ["O", "1a", 0.6567, 0.3799, 0.2692], ["O", "1a", 0.6606, 0.8818, 0.768], ["O", "1a", 0.7095, 0.838, 0.06], ["O", "1a", 0.71, 0.3383, 0.5707], ["O", "1a", 0.8219, 0.9435, 0.37], ["O", "1a", 0.8553, 0.6512, 0.5461], ["O", "1a", 0.8564, 0.1463, 0.0601], ["O", "1a", 0.9583, 0.5444, 0.1813], ["O", "1a", 0.9657, 0.047, 0.6878], ["O", "1a", 0.9941, 0.2504, 0.3775], ["O", "1a", 0.9726, 0.712, 0.8752]], "relaxed_in": "r²SCAN+U (U = 2.3 eV on Co)", "starting_structure": "a calculated one from the Materials Project"}, "values": {"band_gap_eV": 2.35, "gap_type": null, "least_direct_gap_eV": null, "sizes_of_the_largest_moments_within_atomic_spheres_μB": {"Co": 2.7, "O": 0.23}}, "ground_state": {"method": "r²SCAN+U", "program": "dft", "energy_above_hull_meV_per_atom": 12, "band_gap_eV": 1.05, "magnetic_order": "ferrimagnetic"}, "notes_on_the_results": {"notes": ["The remaining notes are on the crystal's structure and ground state.", "Its opposed Co moments are equal, as in an antiferromagnet, and it counts as ferrimagnetic only because no symmetry relates their sites."]}, "run_times": {"this_property": ["HSE06 single point with band energies (49 atoms, 12 k-points, bands at 8 k-points, spin-polarised): 4.0 min on 32 vCPUs (AMD EPYC)."]}}